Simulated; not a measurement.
{"formula": "Nb2P4O15", "space_group": "P2_1", "property": "point defect", "of": {"defect": "Cl on O's site", "site": ["O", "2a", 0.1606, 0.2149, 0.3159]}, "method": {"name": "r²SCAN supercell at one k-point, searched from several starting structures in PBEsol, relaxed in VASP, given its energies by single points in our DFT code, corrected for its size, and set against HSE06's band edges", "program": "VASP 6.6.1 for the supercells' structures, with our DFT code for their energies, our DFT code for the band edges and the permittivity, and pydefect 0.10.1 for the correction", "known_error": "Twenty donors' levels were 0.15 eV from measured ones on average, but the seven deeper than 0.1 eV were 0.4 off and the worst 1.4; formation energies were 0.5 eV off for Schottky and Frenkel pairs, nearly all in halides, and a like calculation of neutral oxygen vacancies was 0.8 eV off. All those tests but the oxygen vacancies' had VASP's energies for the supercells, and not our DFT code's. The cells weren't relaxed again in our DFT code, which would usually change the energies only slightly. A capture's relaxation and emission peak are more sensitive to that."}, "notes": ["Only the nearest neighbours are listed, so longer bonds may be left out. In such a compound of Nb, HSE06's gap may be too wide as well as too narrow, and the levels' depths err with it. The edges' error also passes into the formation energies of charged states, and of those with a shallow or localised carrier.", "The remaining notes are on the crystal's structure and ground state.", "In a wide-gap oxide of Ti, V, Nb, Ta, Mo or W, the gap in r²SCAN is typically 0 to 15% below the measured edge of absorption, by our tests."], "structure": {"cell": {"a": 8.435, "b": 6.649, "c": 10.951, "beta": 105.79}, "sites": [["Nb", "2a", 0.1961, 0, 0.4017], ["Nb", "2a", 0.2158, 0.9766, 0.8975], ["P", "2a", 0.1732, 0.6731, 0.1432], ["P", "2a", 0.1901, 0.2971, 0.6577], ["P", "2a", 0.413, 0.6149, 0.6113], ["P", "2a", 0.4163, 0.3512, 0.1456], ["O", "2a", 0.0153, 0.5566, 0.094], ["O", "2a", 0.0355, 0.4152, 0.5983], ["O", "2a", 0.1606, 0.2149, 0.3159], ["O", "2a", 0.1707, 0.809, 0.7769], ["O", "2a", 0.1735, 0.809, 0.2534], ["O", "2a", 0.1993, 0.2271, 0.7909], ["O", "2a", 0.2193, 0.1273, 0.5739], ["O", "2a", 0.2218, 0.7826, 0.0376], ["O", "2a", 0.2815, 0.7108, 0.5113], ["O", "2a", 0.3089, 0.1986, 0.0661], ["O", "2a", 0.319, 0.5193, 0.1975], ["O", "2a", 0.3451, 0.4425, 0.6823], ["O", "2a", 0.4463, 0.0215, 0.4294], ["O", "2a", 0.464, 0.957, 0.9143], ["O", "2a", 0.4818, 0.7692, 0.7213]], "relaxed_in": "r²SCAN", "starting_structure": "a calculated one from the Materials Project"}, "values": {"host_band_gap_eV": 5.34, "stable_charges": [1, 0], "further_charges_may_be_stable": true, "transition_levels": [{"charges": "+1/0", "above_valence_band_eV": 4.01, "below_conduction_band_eV": 1.33}], "formation_energy_with_fermi_level_at_valence_band_top_eV": {"+1": -3.2, "0": 0.81}, "formation_energy_with_fermi_level_in_mid_gap_eV": -0.53, "growth_for_these_energies": {"favours_the_defect": "most", "chemical_potentials_from_elements_at_0_K_eV": {"Cl": -1.2, "O": -2.53}, "in_equilibrium_with": ["the phases into which the crystal would decompose, in its place", "Cl₂ gas at 1000 K and 1 bar", "solid P₂O₅ from the Materials Project", "solid Nb₅O₂(PO₄)₇", "solid Nb₂(PO₄)₃ from the Materials Project"]}, "unpaired_electrons": {"+1": 0, "0": 1}, "capture_of_a_carrier": {"charge_before": 0, "captures": "hole", "zero_phonon_line_eV": 4.01, "relaxation_energy_eV": 0.9, "mean_phonon_energy_meV": 105, "huang_rhys_factor": null, "classical_barrier_to_nonradiative_capture_eV": null, "emission_peak_if_radiative_eV": 3.11, "emission_width_at_300_K_eV": 0.74}}, "ground_state": {"method": "r²SCAN", "program": "our DFT code", "energy_above_hull_meV_per_atom": 15, "magnetic_order": "none"}, "notes_on_the_results": {"notes": ["Charges from +1 to −1 were calculated, in a supercell of 84 atoms whose images lie 10.7 Å apart. There, at one mean-value k-point, away from Γ, VASP relaxed eleven defect structures with PBEsol, and then, with r²SCAN, the best at each charge that the defect held. A relaxation stops, often at its first step in the second functional, once it is predicted to gain under 4 meV more in the first or 8 meV in the second, and that gain is counted. One that runs out of steps may have up to 50 meV left. The size correction (after Kumagai and Oba) uses a static permittivity of 6.6 to 8.3 by axis. Of the two sites on which it settled, it is on the one that is lowest at a charge of +1, by 1.88 eV in PBEsol. Its other charges were started only there, and on another site its levels may differ. Of the 30 sites that O has, only three were calculated.", "Aligned by the mean electrostatic potential, HSE06's valence-band top lies 0.81 eV below r²SCAN's, and its conduction-band bottom 0.46 eV above r²SCAN's, whose gap is 4.08 eV with the supercell's settings. Unless it is said below, a deep level stays put while those edges move, so its depth changes by that edge's shift.", "The formation energies and levels are from single points in our DFT code with r²SCAN, at the same k-point, on the structures that VASP relaxed: the perfect cell's and the defect's at charges of +1 and 0. The elements' energies are our DFT code's too, as the chemical potentials are. The structures, the spins, the orbitals that decide which states count and the relaxation that follows a capture are VASP's. So are r²SCAN's own gap and band edges above, and the energy by which the perfect crystal traps a carrier, which therefore compares only roughly with the energies here.", "At a charge of +1, it has 1 Nb at 2.29 Å and 1 O at 2.73 Å, where O had 1 Nb at 1.69 Å and 1 O at 2.77 Å, and lies 0.4 Å off the site. At a charge of 0, with one unpaired electron and 91% of the atoms' spin on one Nb, it has 1 Nb at 2.32 Å, where O had 1 Nb at 1.69 Å, and lies 0.6 Å off the site.", "These energies put the crystal 15 meV per atom above its competing phases of other formulas, which is within the functional's error, so it is taken as level with them, which narrows the chemical potentials' range or fixes them.", "At a charge of 0 the defect can capture a hole from the valence-band top, which frees 4.01 eV. The atoms then move, by 2.3 amu^½ Å in mass-weighted distance, and give 0.90 eV to phonons, so the emission peaks at 3.11 eV. Of that relaxation, 0.38 eV is the correction for the cell's size, mostly for the ions' polarisation beyond it. The motion and its forces are only those within the cell. By the forces that set off that motion, the phonons' mean energy is 105 meV. That makes the band 0.73 eV wide at half its height in the cold, and 0.74 eV at 300 K. The classical barrier to capture and the Huang–Rhys factor are too sensitive to the small forces that were left on the initial structure to be given. Any error in HSE06's gap passes into these energies. Stiff modes rule the phonons' mean energy, so a Huang–Rhys factor made from it would be a lower bound. The hole is taken from its band's edge, though by this method it first traps itself in this crystal, by 1.08 eV, which would lower the zero-phonon line by as much. In our tests in GaN, this method's emission peaks were 0.15 to 0.9 eV too low.", "It didn't settle on every site, so a lower one may have been missed. At a charge of −1 the extra electrons spread widely from each of the search's usual starting structures that settled in PBEsol, whose conduction band lies too low. So three distorted starting structures were relaxed again at a k-point where that band lies 0.07 eV higher. None gave a settled structure with those electrons localised in the gap. A DX centre isn't ruled out.", "Cl₂ and O₂ are taken as no richer than at 1000 K and 1 bar, and all else is at 0 K. With the Fermi level less than 3.20 eV above the valence-band top its energy is below zero, so it would form until it had pushed the Fermi level back. The supercell's shape and volume were held, and the strain around this Cl reaches its images, so the formation energies may be too high or too low.", "The remaining notes are on the crystal's structure and ground state.", "The crystal's relaxation began in space group P1 with 42 atoms in the primitive cell, and ended within 0.03 Å of the higher symmetry of space group P2_1."]}, "run_times": {"this_property": ["Our DFT code, r²SCAN single point, 2 runs (42 atoms): 22 s (18 k-points) and 73 s (72 k-points) on 16 vCPUs (Intel Xeon).", "Our DFT code, HSE06 single point with band energies (42 atoms, 12 k-points, bands at 1 k-point): 7.6 min on 16 vCPUs (Intel Xeon).", "Our DFT code, r²SCAN single point with band energies (42 atoms, 45 k-points, bands at 4 k-points): 46 s on 16 vCPUs (Intel Xeon).", "Our DFT code, r²SCAN DFPT Γ-point phonons, permittivity and Born charges with their ground state (42 atoms, 18 k-points, further k-points of its own for the field's response): 4.5 min on 16 vCPUs (AMD EPYC).", "pydefect, finite-size charge corrections, 12 runs: 1 to 2 s each on 4 vCPUs (AMD EPYC), summing to 21 s.", "Our DFT code, r²SCAN single point, 3 runs (84 atoms, 1 k-point): from 57 s (charged cell) to 2.0 min (spin-polarised) on 4 vCPUs (Intel Xeon), summing to 4.0 min.", "Its runs, timed or not, include those on the perfect crystal, and any on an element, but not those behind its hull of competing phases."]}}